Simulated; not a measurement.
{"formula": "Mg3ZnAl", "space_group": "C2/m", "property": "relaxed structure and formation energy", "method": {"name": "r²SCAN", "program": "dft", "known_error": "On alloys and other crystals with few anions or none in our tests, it missed measured formation enthalpies by 0.05 eV per atom and volumes by 1.5% on average. Its competing phases and elements may have used any of our builds. Put on one zero, their energies agreed within 0.13 meV per atom in nine of ten, but about one magnetic run in fifty ended in another state."}, "notes": ["A learned potential took the relaxation's first steps, and DFT finished it. No distortion of lower symmetry was looked for, except any that an order of spins or orbitals brings, so the crystal may be unstable against one.", "The hull is built from a list of measured and predicted phases of these elements, in the same method. Most of those were relaxed by a learned potential and then loosely by DFT, which in a few left the potential's cell as it was.", "The states at the Fermi level are averaged over about 0.1 eV.", "A label such as Mg1 counts that element's sites, in the structure's order.", "The formation energy is relative to hcp Mg, hcp Zn and fcc Al.", "Our list of phases has no other structure of this formula, so none was compared."], "structure": {"cell": {"a": 10.325, "b": 4.543, "c": 8.509, "beta": 93.64}, "sites": [["Mg", "4i", 0.0863, 0, 0.3461], ["Mg", "4i", 0.1367, 0, 0.9234], ["Mg", "4i", 0.3928, 0, 0.3546], ["Zn", "4i", 0.2504, 0, 0.6195], ["Al", "4i", 0.4162, 0, 0.872]], "relaxed_in": "r²SCAN", "before_relaxation": {"source": "a calculated one from the Alexandria database", "space_group": "C2/m", "cell": {"a": 10.568, "b": 4.653, "c": 8.29, "beta": 94.04}, "sites": [["Mg", "4i", 0.0829, 0, 0.3418], ["Mg", "4i", 0.1412, 0, 0.9337], ["Mg", "4i", 0.389, 0, 0.3431], ["Zn", "4i", 0.2492, 0, 0.618], ["Al", "4i", 0.4138, 0, 0.8738]]}}, "values": {"formation_energy_eV_per_atom": 0.017, "energy_above_hull_meV_per_atom": 78, "cohesive_energy_eV_per_atom": 2.02, "band_gap_eV": 0.0, "states_at_fermi_level_per_eV_per_atom": 0.31, "unenhanced_sommerfeld_coefficient_mJ_per_K2_per_mol_of_atoms": 0.73, "density_g_per_cm3": 2.76, "volume_Å3_per_atom": 19.91, "magnetic_order": "none", "dimensions_of_bonding": 3, "is_polar": false, "nearest_neighbours_Å": {"Zn–Al": 2.66, "Mg–Zn": 2.73}, "neighbours": {"Mg1": "3 Zn (1 at 2.79 and 2 at 2.83 Å), 2 Al at 2.93 Å and 7 Mg at 3.03 to 3.41 Å", "Mg2": "1 Zn at 2.91 Å, 5 Al (2 at 2.93, 1 at 2.95 and 2 at 3.23 Å) and 6 Mg at 3.15 to 3.46 Å", "Mg3": "3 Zn (2 at 2.73 and 1 at 2.77 Å), 1 Al at 2.84 Å and 8 Mg at 3.03 to 3.41 Å", "Zn": "1 Al at 2.66 Å, 7 Mg at 2.73 to 2.91 Å and 2 Zn at 3.05 Å", "Al": "1 Zn at 2.66 Å, 1 Al at 2.69 Å and 8 Mg at 2.84 to 3.23 Å"}, "lowest_mixture_of_other_formulas": [{"formula": "Mg3Zn2Al", "space_group": "Fd-3m", "share_of_atoms": 0.6, "formation_energy_eV_per_atom": -0.094, "structure_is_by_analogy": true}, {"formula": "Mg3Al2", "space_group": "P4_132", "share_of_atoms": 0.25, "formation_energy_eV_per_atom": -0.018, "structure_is_from": "OQMD"}, {"formula": "Mg", "share_of_atoms": 0.15}], "energy_above_that_mixture_meV_per_atom": 78}, "notes_on_the_results": {"notes": ["No moments survive from a start with parallel spins."]}, "run_times": {"relaxation_and_ground_state": ["The learned potential PET-MAD, first guess at the structure, which DFT may not use (10 atoms): 18 s on 4 vCPUs (AMD EPYC).", "r²SCAN single point, 2 runs (10 atoms): 9 s (160 k-points, light settings) and 17 s (60 k-points, spin-polarised) on 4 vCPUs (AMD EPYC).", "r²SCAN single point, 2 runs (10 atoms): 6 s (450 k-points) and 10 s (160 k-points, spin-polarised, light settings) on 16 vCPUs (Intel Xeon).", "r²SCAN relaxation (10 atoms, 225 k-points, 6 steps): 10 s on 16 vCPUs (AMD EPYC).", "r²SCAN single point with band energies (10 atoms, 240 k-points, bands at 324 k-points): 20 s on 16 vCPUs (AMD EPYC).", "Together these used 15 vCPU-minutes."]}}